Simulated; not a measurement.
{"formula": "BaMg3Ag", "space_group": "P2_1/m", "property": "electric field gradients and quadrupole couplings", "method": {"name": "r²SCAN", "program": "dft", "known_error": "In our tests on 74 crystals, 83 quadrupole couplings of various elements lay typically 10% from the measured ones, and within 25% four times in five, though small ones can be far off."}, "notes": ["The gradients are for atoms at rest. Vzz is the tensor's principal value of largest size. A coupling is the size of eQVzz/h, for the isotope's tabulated quadrupole moment Q (Stone, IAEA, INDC(NDS)-0833, 2021). A site's number counts its element's sites in the structure's order."], "caution": "Some of these results are doubtful; see the notes after them.", "structure": {"cell": {"a": 6.114, "b": 6.303, "c": 7.798, "beta": 112.69}, "sites": [["Ba", "2e", 0.1985, 0.25, 0.1434], ["Mg", "2e", 0.6654, 0.25, 0.6149], ["Mg", "4f", 0.2264, 0.0083, 0.6869], ["Ag", "2e", 0.603, 0.25, 0.9656]], "relaxed_in": "r²SCAN", "starting_structure": "a calculated one from the Alexandria database"}, "values": {"sites": {"Ba": {"Vzz_1e21_V_per_m2": -4.12, "asymmetry": 0.63, "isotope": "137Ba", "quadrupole_coupling_size_MHz": 23.5, "highest_NQR_line_MHz": 12.5}, "Mg1": {"Vzz_1e21_V_per_m2": -0.97, "asymmetry": 0.13, "Vzz_axis": "towards a neighbouring Ag", "isotope": "25Mg", "quadrupole_coupling_size_MHz": 4.65, "highest_NQR_line_MHz": 1.39}, "Mg2": {"Vzz_1e21_V_per_m2": 0.66, "asymmetry": 0.69, "Vzz_axis": "along a", "isotope": "25Mg", "quadrupole_coupling_size_MHz": 3.2, "highest_NQR_line_MHz": 0.891}, "Ag": {"Vzz_1e21_V_per_m2": 8.57, "asymmetry": 0.67}}}, "ground_state": {"method": "r²SCAN", "program": "dft", "energy_above_hull_meV_per_atom": 59, "magnetic_order": "none"}, "notes_on_the_results": {"notes": ["At Ba and Ag, a coarser mesh of k-points may change the gradient by up to a quarter, or by 0.04 × 10²¹ V/m² where it is small."]}, "run_times": {"this_property": ["r²SCAN single point with electric field gradients, 2 runs (10 atoms): 20 s (672 k-points) and 39 s (1,540 k-points) on 16 vCPUs (AMD EPYC)."]}}